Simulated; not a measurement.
{"formula": "CsPuO4", "space_group": "P2_1/c", "property": "effective masses", "method": {"name": "r²SCAN without spin–orbit coupling or phonons, as the bare bands' conductivity masses, averaged over each edge's carriers at 300 K", "program": "The DFT code and BoltzTraP2 26.3.1"}, "notes": ["A carrier's mass is the harmonic mean over directions.", "The distance to the next band is the least at one k-point, among the states within 0.1 eV of the edge.", "A density-of-states mass is that of one band with both spins which would hold as many carriers.", "The moments are held in their order, which a real crystal may have lost at 300 K. Another order, even of nearly the same energy, can halve or double a heavy mass.", "Values are capped at 50 mₑ. A heavier mass is only rough, and the interpolation's noise can make it far too light.", "In reality an actinide's 5f bands are much changed by spin–orbit coupling and by correlation, which are left out, so the figures for any edge that is made of them are only a rough guide.", "Coordinates of k are in the reciprocal axes of the conventional cell.", "The remaining notes are on the crystal's structure and ground state.", "A partly filled 5f shell has several states in r²SCAN, and a calculation can end in one that is up to 0.1 eV per atom above the lowest, with another gap and another ranking of the magnetic orders.", "r²SCAN puts the filled 5f levels of plutonium too high and the empty ones too low, so the real gap may be much wider than r²SCAN's, as it was by 1.5 to 2 eV in our tests of three dioxides.", "With spin–orbit coupling a gap in r²SCAN is usually too narrow, so it needn't be nearer the real one than the gap without.", "r²SCAN can choose the wrong magnetic order, or give one to a crystal that really has none."], "caution": "Some of these results are doubtful; see the notes after them.", "structure": {"cell": {"a": 6.438, "b": 8.266, "c": 8.336, "beta": 91.25}, "sites": [["Cs", "4e", 0.4791, 0.2173, 0.2459], ["Pu", "2a", 0, 0, 0], ["Pu", "2c", 0, 0, 0.5], ["O", "4e", 0.0694, 0.5131, 0.2263], ["O", "4e", 0.0865, 0.2242, 0.0032], ["O", "4e", 0.2671, 0.5587, 0.5401], ["O", "4e", 0.2684, 0.5434, 0.9559]], "relaxed_in": "r²SCAN", "starting_structure": "a guess, made by putting other elements into another crystal's structure, and relaxing or resizing it with learned potentials"}, "values": {"electron_mass_mₑ": 3.5, "electron_masses_by_direction_mₑ": {"along c": 2.3, "along b": 2.5, "along a": "over 50"}, "electron_density_of_states_mass_mₑ": 4.0, "effective_density_of_conduction_states_at_300_K_per_cm3": 2e+20, "conduction_bottom_at": "zone-boundary point k = (0.5, 0, 0)", "distance_to_the_next_conduction_band_of_its_spin_eV": 0.02, "distance_to_the_conduction_bottom_of_the_other_spin_eV": 0.02, "hole_mass_mₑ": 6.9, "hole_masses_by_direction_mₑ": {"at 5° from a": 4.4, "along b": 9.6, "at 5° from the normal to the ab plane": 10}, "hole_density_of_states_mass_mₑ": 7.5, "effective_density_of_valence_states_at_300_K_per_cm3": 5.1e+20, "valence_top_at": "Γ", "distance_to_the_next_valence_band_of_its_spin_eV": 0.0, "distance_to_the_valence_top_of_the_other_spin_eV": 0.01}, "ground_state": {"method": "r²SCAN", "program": "dft", "energy_above_hull_meV_per_atom": 0, "magnetic_order": "ferrimagnetic"}, "notes_on_the_results": {"notes": ["Spin–orbit coupling, which is left out, takes much of r²SCAN's gap, so the real masses may be far from these, and even several times lighter.", "Electrons, whose edge lies at the zone-boundary point k = (0.5, 0, 0): 2.34 mₑ along c, 2.47 along b and 68 along a, with a harmonic mean of 3.54. Their density-of-states mass, that of one band with both spins which would hold as many carriers as all their valleys do, is 3.95 mₑ. At the edge's own wavevector, the next band of its spin lies 0.06 eV higher. Among the states within 0.1 eV of the edge, that vertical distance falls to about 0.02 eV. The other spin's edge lies about 0.02 eV higher.", "The gap of these bands, 1.74 eV, is well under HSE06's, 3.21, so their edges may be other states than the real ones, or have other shapes.", "The remaining notes are on the crystal's structure and ground state.", "The ground state's moments on plutonium are the spins alone, without the orbital moments that spin–orbit coupling brings. The real moments on plutonium, and their order, may be quite different, or they may vanish.", "Its opposed Pu moments are equal, as in an antiferromagnet, and it counts as ferrimagnetic only because no symmetry relates their sites."], "on_the_method": {"known_error": "We have no test on magnets or on bands as narrow as its electrons' and holes', whose masses depend strongly on the functional, and whose real carriers often hop as small polarons."}}, "run_times": {"this_property": ["r²SCAN single point with band energies, 7 runs (24 atoms, 96 k-points, spin-polarised): from 1.9 min (bands at 1 k-point) to 5.0 min (bands at 320 k-points) on 16 vCPUs (Intel Xeon), summing to 25 min.", "BoltzTraP2, band interpolation and Boltzmann transport (24 atoms, 28 bands, 578 irreducible k-points): 25 s on 4 vCPUs (AMD EPYC).", "Together these used 6.8 vCPU-hours."]}}